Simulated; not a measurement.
{"formula": "LiBaH3", "space_group": "Pm-3m", "property": "band gap under pressure", "method": {"name": "r²SCAN, from cells of slightly less and more volume with the shape and atoms relaxed, at 0 K", "program": "dft", "known_error": "In our tests of r²SCAN on nine mostly stiff crystals without moments, the gap's dE/d ln V was on average 1.0 eV from the measured one and its dE/dP 7 meV per GPa, though a soft crystal's error per GPa can be many times that."}, "notes": ["The remaining notes are on the crystal's structure and ground state.", "The gap in r²SCAN is typically 20 to 30% too narrow, by our tests."], "caution": "Some of these results are doubtful; see the notes after them.", "structure": {"cell": {"a": 3.999}, "sites": [["Li", "1a", 0, 0, 0], ["Ba", "1b", 0.5, 0.5, 0.5], ["H", "3d", 0.5, 0, 0]], "relaxed_in": "r²SCAN", "starting_structure": "a calculated one from the Materials Project"}, "values": {"gap_slope_with_pressure_meV_per_GPa": 33.2, "gap_slope_with_log_volume_eV": -1.3, "least_direct_gap_slope_with_log_volume_eV": -0.33, "hydrostatic_bulk_modulus_GPa": 39.2}, "ground_state": {"method": "r²SCAN", "program": "dft", "energy_above_hull_meV_per_atom": 0, "band_gap_eV": 2.89, "magnetic_order": "none"}, "notes_on_the_results": {"notes": ["With 2% less and more volume (steps of 0.02 in ln V), and the shape and atoms relaxed, the pressure changes by +0.81 and −0.75 GPa, which is a bulk modulus of 39.2 GPa.", "The r²SCAN gap changes by +26 meV when squeezed and by −26 meV when stretched, so dE/d ln V is −1.30 eV and dE/dP is 33.2 meV per GPa.", "The least direct gap changes by +7 meV when squeezed and by −7 meV when stretched, so its dE/d ln V is −0.33 eV and its dE/dP is 8.4 meV per GPa.", "A slope of under 1 eV in the volume is within the method's error, so even its sign is unsure.", "The remaining notes are on the crystal's structure and ground state.", "Learned potentials relaxed some other structures of this formula and put them higher, and DFT didn't calculate them, so one may still be lower."]}, "run_times": {"this_property": ["r²SCAN relaxation in a fixed cell, 3 runs (5 atoms, 686 k-points, 1 step): 5 s each on 4 vCPUs (AMD EPYC), summing to 15 s.", "r²SCAN single point with band energies, 3 runs (5 atoms, 128 k-points): from 4 s (bands at 38 k-points) to 5 s (bands at 30 k-points) on 4 vCPUs (AMD EPYC), summing to 14 s.", "Together these used 1.9 vCPU-minutes."]}}